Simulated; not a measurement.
{"formula": "Ti2V4Fe3C3", "space_group": "C2/c", "property": "Bader charges", "method": {"name": "r²SCAN, with Bader's analysis of the density", "program": "our DFT code", "known_error": "In our tests on over 100 crystals, our DFT code's and VASP's mean charges of an element differed by 0.01 e in the median, and by about 0.3 e at most, in perchlorates, where our DFT code's match a calculation with all the electrons."}, "notes": ["A Bader charge is not an oxidation state: in a salt it's usually smaller, and in an alloy it also counts how the atoms share the space.", "Our own script averages the atoms' charges, and gives any maximum of the density on a bond between two like atoms of a non-metal or metalloid to those atoms.", "Electrons between the atoms, as in an electride, count as an atom's unless the density has a maximum there.", "The remaining notes are on the crystal's structure and ground state.", "r²SCAN puts the magnetic metals Cr, Fe and Co too low in energy beside many of their compounds, so one that has been made can seem unstable, most of all where that element is among its competing phases.", "r²SCAN can give a metal moments that are too large, or that the real one lacks, and can choose the wrong order."], "caution": "The crystal's structure or ground state is in some doubt; see the notes after the results.", "values": {"mean_charges_e": {"Ti": 1.52, "V": 1.13, "Fe": -0.72, "C": -1.8}, "mean_basin_volumes_Å3": {"Ti": 10.1, "V": 9.4, "Fe": 16.2, "C": 10.9}}, "structure": {"cell": {"a": 8.719, "b": 5.027, "c": 13.041, "beta": 103.28}, "sites": [["Ti", "8f", 0.044, 0.0821, 0.8896], ["V", "8f", 0.1114, 0.4109, 0.0839], ["V", "8f", 0.2246, 0.4185, 0.4161], ["Fe", "4e", 0, 0.4269, 0.25], ["Fe", "8f", 0.2439, 0.1592, 0.25], ["C", "4c", 0.25, 0.25, 0], ["C", "8f", 0.0828, 0.2482, 0.4999]], "relaxed_in": "r²SCAN", "starting_structure": "a calculated one from the Open Quantum Materials Database"}, "ground_state": {"method": "r²SCAN", "program": "our DFT code", "energy_above_hull_meV_per_atom": 106, "magnetic_order": "ferromagnetic", "kind_of_order_is_decided_in_this_method": false}, "notes_on_the_results": {"notes": ["The remaining notes are on the crystal's structure and ground state.", "The magnetic order is undecided, since the lowest states are too close to rank with confidence."]}, "run_times": {"this_property": ["Our DFT code, r²SCAN single point with Bader charges (24 atoms, 300 k-points, spin-polarised): 2.1 min on 16 vCPUs (Intel Xeon)."]}}